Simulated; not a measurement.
{"formula": "YVO4", "space_group": "Cmcm", "property": "point defect", "of": {"defect": "V on Y's site"}, "method": {"name": "r²SCAN supercell at one k-point, searched from several starting structures in PBEsol, relaxed in VASP, given its energies by single points in our DFT code, corrected for its size, and set against HSE06's band edges", "program": "VASP 6.6.1 for the supercells' structures, with our DFT code for their energies, our DFT code for the band edges and the permittivity, and pydefect 0.10.1 for the correction", "known_error": "This sort of defect wasn't checked systematically, but donors' levels deeper than 0.1 eV were 0.4 eV from measured ones on average, and anion vacancies' 0.6 eV; formation energies were 0.5 eV off for Schottky and Frenkel pairs, nearly all in halides, and a like calculation of neutral oxygen vacancies was 0.8 eV off. All those tests but the oxygen vacancies' had VASP's energies for the supercells, and not our DFT code's. The cells weren't relaxed again in our DFT code, which would usually change the energies only slightly. A capture's relaxation and emission peak are more sensitive to that."}, "notes": ["Charges from +2 to −4 were calculated, in a supercell of 72 atoms whose images lie 9.7 Å apart. There, at one mean-value k-point, away from Γ, VASP relaxed 36 defect structures with PBEsol, and then, with r²SCAN, the best at each charge that the defect held. A relaxation stops, often at its first step in the second functional, once it is predicted to gain under 4 meV more in the first or 8 meV in the second, and that gain is counted. One that runs out of steps may have up to 50 meV left. The size correction (after Kumagai and Oba) uses a static permittivity of 9.8 to 16.8 by axis.", "Where V has a partly filled d or f shell, its levels are less sure, since r²SCAN misplaces such a shell.", "Only the nearest neighbours are listed, so longer bonds may be left out. In such a compound of V, HSE06's gap may be too wide as well as too narrow, and the levels' depths err with it. The edges' error also passes into the formation energies of charged states, and of those with a shallow or localised carrier.", "The remaining notes are on the crystal's structure and ground state.", "In our tests on thirteen oxides of pentavalent V, the gap in r²SCAN was from 13% narrower than the measured one to 30% wider, and more often wider."], "caution": "Some of these results are doubtful; see the notes after them.", "structure": {"cell": {"a": 5.781, "b": 8.639, "c": 7.165}, "sites": [["Y", "4a", 0, 0, 0], ["V", "4c", 0, 0.3648, 0.25], ["O", "8f", 0, 0.2555, 0.0582], ["O", "8g", 0.2452, 0.9757, 0.25]], "relaxed_in": "r²SCAN", "starting_structure": "a calculated one from the Open Quantum Materials Database"}, "values": {"host_band_gap_eV": 4.88, "stable_charges": [2, 1, 0, -1], "transition_levels": [{"charges": "+2/+1", "above_valence_band_eV": 1.74, "below_conduction_band_eV": 3.13}, {"charges": "+1/0", "above_valence_band_eV": 2.75, "below_conduction_band_eV": 2.13}, {"charges": "0/-1", "above_valence_band_eV": 3.83, "below_conduction_band_eV": 1.05}], "formation_energy_with_fermi_level_at_valence_band_top_eV": {"+2": -3.78, "+1": -2.03, "0": 0.71, "-1": 4.54}, "formation_energy_with_fermi_level_in_mid_gap_eV": 0.4, "growth_for_these_energies": {"favours_the_defect": "most", "chemical_potentials_from_elements_at_0_K_eV": {"V": -3.98, "Y": -7.41}, "in_equilibrium_with": ["solid V₉O₁₇", "solid V₆O₁₃ from the Materials Project"]}, "opposite_growth": {"chemical_potentials_from_elements_at_0_K_eV": {"V": -6.75, "Y": -8.03}, "in_equilibrium_with": ["O₂ gas at 1000 K and 1 bar", "solid Y₂O₃ from the Materials Project"], "adds_to_formation_energy_eV": 2.15}, "unpaired_electrons": {"+2": 0, "+1": 1, "0": 2, "-1": 3}, "capture_of_a_carrier": {"charge_before": 0, "captures": "hole", "zero_phonon_line_eV": 2.75, "relaxation_energy_eV": 0.83, "mean_phonon_energy_meV": 89, "huang_rhys_factor": null, "classical_barrier_to_nonradiative_capture_eV": null, "emission_peak_if_radiative_eV": 1.91, "emission_width_at_300_K_eV": 0.66}}, "ground_state": {"method": "r²SCAN", "program": "our DFT code", "energy_above_hull_meV_per_atom": 97, "magnetic_order": "none"}, "notes_on_the_results": {"notes": ["Aligned by the mean electrostatic potential, HSE06's valence-band top lies 0.68 eV below r²SCAN's, and its conduction-band bottom 0.53 eV above r²SCAN's, whose gap is 3.66 eV with the supercell's settings. Unless it is said below, a deep level stays put while those edges move, so its depth changes by that edge's shift.", "The formation energies and levels are from single points in our DFT code with r²SCAN, at the same k-point, on the structures that VASP relaxed: the perfect cell's and the defect's at charges of +2, +1, 0, −1, −2 and −4. The elements' energies are our DFT code's too, as the chemical potentials are. The structures, the spins, the orbitals that decide which states count and the relaxation that follows a capture are VASP's. So are r²SCAN's own gap and band edges above, and the energy by which the perfect crystal traps a carrier, which therefore compares only roughly with the energies here.", "At a charge of +2, it has 6 O at 1.85 to 1.96 Å, where Y had 6 O at 2.25 to 2.29 Å. At a charge of +1, with one unpaired electron and 85% of the atoms' spin on one V, it has 6 O at 1.86 to 2.04 Å, where Y had 6 O at 2.25 to 2.29 Å. At a charge of 0, with two unpaired electrons and 83% of the atoms' spin on one V, it has 6 O at 1.96 to 2.08 Å, where Y had 6 O at 2.25 to 2.29 Å. At a charge of −1, with three unpaired electrons and 69% of the atoms' spin on one V, it has 6 O at 1.99 to 2.13 Å, where Y had 6 O at 2.25 to 2.29 Å.", "At a charge of 0 the defect can capture a hole from the valence-band top, which frees 2.75 eV. The atoms then move, by 1.6 amu^½ Å in mass-weighted distance, and give 0.83 eV to phonons, so the emission peaks at 1.91 eV. Of that relaxation, 0.37 eV is the correction for the cell's size, mostly for the ions' polarisation beyond it. The motion and its forces are only those within the cell. By the forces that set off that motion, the phonons' mean energy is 89 meV. That makes the band 0.64 eV wide at half its height in the cold, and 0.66 eV at 300 K. The classical barrier to capture and the Huang–Rhys factor are too sensitive to the small forces that were left on the initial structure to be given. Any error in HSE06's gap passes into these energies. Stiff modes rule the phonons' mean energy, so a Huang–Rhys factor made from it would be a lower bound. This isn't the light of a transition within V's own d or f shells, which wasn't calculated. The hole is taken from its band's edge, though by this method it first traps itself in this crystal, by 0.57 eV, which would lower the zero-phonon line by as much. In our tests in GaN, this method's emission peaks were 0.15 to 0.9 eV too low.", "These numbers aren't settled, and are only for information. With the Fermi level at the valence-band top, the formation energy came out at 21.12 eV at a charge of −4.", "With the Fermi level at the valence-band top, the formation energy is 11.04 eV at a charge of −2. By these runs that charge is never stable, and in a larger cell the defect may not keep it.", "O₂ is taken as no richer than at 1000 K and 1 bar, and all else is at 0 K. With the Fermi level less than 2.03 eV above the valence-band top, or less than 0.33 eV below the conduction-band bottom, its energy is below zero, so it would form until it had pushed the Fermi level back.", "The remaining notes are on the crystal's structure and ground state.", "The crystal lies 97 meV per atom above another structure of this formula, a measured one (COD 9009764) in space group I4_1/amd."]}, "run_times": {"this_property": ["Our DFT code, r²SCAN single point (12 atoms, 48 k-points): 8 s on 4 vCPUs (Intel Xeon).", "Our DFT code, HSE06 single point with band energies (12 atoms, 32 k-points, bands at 1 k-point): 20 s on 16 vCPUs (AMD EPYC).", "Our DFT code, r²SCAN single point with band energies (12 atoms, 120 k-points, bands at 4 k-points): 14 s on 4 vCPUs (Intel Xeon).", "Our DFT code, r²SCAN DFPT Γ-point phonons, permittivity and Born charges with their ground state (12 atoms, 48 k-points, further k-points of its own for the field's response): 18 s on 16 vCPUs (AMD EPYC).", "pydefect, finite-size charge corrections, 38 runs: 2 to 4 s each on 4 vCPUs, summing to 1.9 min.", "Our DFT code, r²SCAN single point, 7 runs (72 atoms, 1 k-point): from 41 s (charged cell) to 3.0 min (spin-polarised) on 4 vCPUs (Intel Xeon), summing to 11 min.", "Its runs, timed or not, include those on the perfect crystal, and any on an element, but not those behind its hull of competing phases."]}}